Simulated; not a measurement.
{"formula": "Ti2VO6", "space_group": "Pnnm", "property": "infrared spectrum", "method": {"name": "r²SCAN+U (U = 1.4 eV on Ti and 1 eV on V), from the harmonic vibrations at Γ and the Born charges, with those charges from Berry phases, and with the electronic permittivity in HSE06", "program": "dft", "known_error": "In our tests of r²SCAN on 200 measured infrared and Raman lines of 41 crystals, half of the frequencies were within 1.6% and nine in ten within 7%, soft ones worst, but no intensity was compared with a measurement; none of those tests was on a magnet."}, "notes": ["In our tests HSE06's electronic permittivity was 5% below the measured one in MnO, and 7 to 25% below PBEsol+U's in four oxides.", "By symmetry, the optical modes are 6Ag + 6B1g + 6B2g + 6B3g, seen in Raman spectra alone; 5B1u + 8B2u + 8B3u, seen in infrared spectra alone; and 6Au, seen in neither.", "Only a few kinds of bond are examined in naming a mode's motion, so it may also stretch others.", "The lines are at their harmonic, transverse frequencies. Stability away from Γ wasn't calculated. Intensities are areas, averaged over directions and for a mole of the formula as it's written. A relative one has the largest as 100, and is null where symmetry forbids the line. Brackets give the direction of the field that is absorbed. Only the main shares of the kinetic energy are given.", "The remaining notes are on the crystal's structure and ground state.", "r²SCAN+U can choose the wrong magnetic order, or give one to a crystal that really has none.", "A U can give moments to a compound with one d electron that really has none, as it does the metal SrVO₃, and VO₂, whose ions really pair."], "caution": "Some of these results are doubtful; see the notes after them.", "structure": {"cell": {"a": 4.665, "b": 4.969, "c": 8.412}, "sites": [["Ti", "4e", 0, 0, 0.1932], ["V", "2c", 0, 0.5, 0], ["O", "4g", 0.1867, 0.18, 0], ["O", "8h", 0.2337, 0.6668, 0.1712]], "relaxed_in": "r²SCAN+U (U = 1.4 eV on Ti and 1 eV on V)", "starting_structure": "a calculated one from the Alexandria database"}, "values": {"infrared_active_lines": 21, "strongest_line_cm-1": 175, "its_intensity_km_per_mol": 3700, "total_intensity_km_per_mol": 17958, "highest_polar_longitudinal_frequency_cm-1": 854, "lines": [{"frequency_cm-1": 64, "symmetry": "B2u (∥ b)", "relative_intensity": 67, "raman_active": false, "kinetic_energy": "V 49%, O 30%, Ti 21%"}, {"frequency_cm-1": 106, "symmetry": "B3u (∥ a)", "relative_intensity": 21, "raman_active": false, "kinetic_energy": "Ti 50%, V 26%, O 24%"}, {"frequency_cm-1": 110, "symmetry": "B3g", "relative_intensity": null, "raman_active": true, "kinetic_energy": "Ti 86%"}, {"frequency_cm-1": 149, "symmetry": "B2g", "relative_intensity": null, "raman_active": true, "kinetic_energy": "Ti 90%"}, {"frequency_cm-1": 170, "symmetry": "B3g", "relative_intensity": null, "raman_active": true, "kinetic_energy": "O 87%", "motion": "stretches Ti–O"}, {"frequency_cm-1": 173, "symmetry": "Au", "relative_intensity": null, "raman_active": false, "kinetic_energy": "Ti 59%, V 31%"}, {"frequency_cm-1": 175, "symmetry": "B2u (∥ b)", "relative_intensity": 100, "raman_active": false, "kinetic_energy": "O 45%, V 31%, Ti 24%", "motion": "stretches Ti–O"}, {"frequency_cm-1": 180, "symmetry": "B3u (∥ a)", "relative_intensity": 5, "raman_active": false, "kinetic_energy": "V 62%, Ti 24%"}, {"frequency_cm-1": 247, "symmetry": "B3u (∥ a)", "relative_intensity": 0, "raman_active": false, "kinetic_energy": "O 77%, V 16%"}, {"frequency_cm-1": 264, "symmetry": "B1u (∥ c)", "relative_intensity": 98, "raman_active": false, "kinetic_energy": "O 54%, V 40%", "motion": "stretches Ti–O and V–O"}, {"frequency_cm-1": 269, "symmetry": "B2g", "relative_intensity": null, "raman_active": true, "kinetic_energy": "O 82%, Ti 18%"}, {"frequency_cm-1": 279, "symmetry": "B1g", "relative_intensity": null, "raman_active": true, "kinetic_energy": "Ti 55%, O 45%"}, {"frequency_cm-1": 293, "symmetry": "B2u (∥ b)", "relative_intensity": 11, "raman_active": false, "kinetic_energy": "O 61%, Ti 26%"}, {"frequency_cm-1": 294, "symmetry": "B3u (∥ a)", "relative_intensity": 0, "raman_active": false, "kinetic_energy": "O 81%"}, {"frequency_cm-1": 298, "symmetry": "Ag", "relative_intensity": null, "raman_active": true, "kinetic_energy": "O 60%, Ti 40%"}, {"frequency_cm-1": 301, "symmetry": "Au", "relative_intensity": null, "raman_active": false, "kinetic_energy": "V 47%, O 43%"}, {"frequency_cm-1": 306, "symmetry": "B2u (∥ b)", "relative_intensity": 5, "raman_active": false, "kinetic_energy": "O 68%, Ti 28%"}, {"frequency_cm-1": 309, "symmetry": "Au", "relative_intensity": null, "raman_active": false, "kinetic_energy": "O 76%, Ti 20%"}, {"frequency_cm-1": 330, "symmetry": "B2g", "relative_intensity": null, "raman_active": true, "kinetic_energy": "O 82%, Ti 18%"}, {"frequency_cm-1": 334, "symmetry": "Ag", "relative_intensity": null, "raman_active": true, "kinetic_energy": "Ti 57%, O 43%"}, {"frequency_cm-1": 343, "symmetry": "B3g", "relative_intensity": null, "raman_active": true, "kinetic_energy": "Ti 51%, O 49%", "motion": "stretches Ti–O"}, {"frequency_cm-1": 352, "symmetry": "B2g", "relative_intensity": null, "raman_active": true, "kinetic_energy": "Ti 53%, O 47%", "motion": "stretches Ti–O"}, {"frequency_cm-1": 361, "symmetry": "B1u (∥ c)", "relative_intensity": 18, "raman_active": false, "kinetic_energy": "Ti 45%, V 38%, O 17%", "motion": "stretches Ti–O"}, {"frequency_cm-1": 370, "symmetry": "B3u (∥ a)", "relative_intensity": 54, "raman_active": false, "kinetic_energy": "O 46%, Ti 33%, V 21%", "motion": "stretches Ti–O"}, {"frequency_cm-1": 375, "symmetry": "B3g", "relative_intensity": null, "raman_active": true, "kinetic_energy": "O 61%, Ti 39%", "motion": "stretches Ti–O"}, {"frequency_cm-1": 379, "symmetry": "B2u (∥ b)", "relative_intensity": 3, "raman_active": false, "kinetic_energy": "O 85%"}, {"frequency_cm-1": 397, "symmetry": "B1u (∥ c)", "relative_intensity": 0, "raman_active": false, "kinetic_energy": "O 90%"}, {"frequency_cm-1": 411, "symmetry": "Au", "relative_intensity": null, "raman_active": false, "kinetic_energy": "O 98%", "motion": "stretches Ti–O"}, {"frequency_cm-1": 412, "symmetry": "B1g", "relative_intensity": null, "raman_active": true, "kinetic_energy": "O 88%"}, {"frequency_cm-1": 424, "symmetry": "B2u (∥ b)", "relative_intensity": 3, "raman_active": false, "kinetic_energy": "Ti 43%, V 34%, O 23%"}, {"frequency_cm-1": 435, "symmetry": "Ag", "relative_intensity": null, "raman_active": true, "kinetic_energy": "O 100%", "motion": "stretches Ti–O"}, {"frequency_cm-1": 436, "symmetry": "B2g", "relative_intensity": null, "raman_active": true, "kinetic_energy": "O 85%", "motion": "stretches Ti–O"}, {"frequency_cm-1": 444, "symmetry": "B3u (∥ a)", "relative_intensity": 13, "raman_active": false, "kinetic_energy": "O 92%", "motion": "stretches V–O"}, {"frequency_cm-1": 460, "symmetry": "B1g", "relative_intensity": null, "raman_active": true, "kinetic_energy": "O 97%"}, {"frequency_cm-1": 475, "symmetry": "B3g", "relative_intensity": null, "raman_active": true, "kinetic_energy": "O 100%", "motion": "stretches Ti–O"}, {"frequency_cm-1": 485, "symmetry": "B1u (∥ c)", "relative_intensity": 4, "raman_active": false, "kinetic_energy": "O 99%"}, {"frequency_cm-1": 506, "symmetry": "Ag", "relative_intensity": null, "raman_active": true, "kinetic_energy": "O 97%"}, {"frequency_cm-1": 526, "symmetry": "Au", "relative_intensity": null, "raman_active": false, "kinetic_energy": "O 88%", "motion": "stretches Ti–O"}, {"frequency_cm-1": 526, "symmetry": "B2u (∥ b)", "relative_intensity": 24, "raman_active": false, "kinetic_energy": "O 72%, V 24%"}, {"frequency_cm-1": 558, "symmetry": "Ag", "relative_intensity": null, "raman_active": true, "kinetic_energy": "O 100%", "motion": "stretches Ti–O"}, {"frequency_cm-1": 561, "symmetry": "B3g", "relative_intensity": null, "raman_active": true, "kinetic_energy": "O 88%", "motion": "stretches Ti–O"}, {"frequency_cm-1": 574, "symmetry": "B3u (∥ a)", "relative_intensity": 41, "raman_active": false, "kinetic_energy": "O 69%, Ti 23%", "motion": "stretches Ti–O"}, {"frequency_cm-1": 576, "symmetry": "B1g", "relative_intensity": null, "raman_active": true, "kinetic_energy": "O 81%, Ti 19%"}, {"frequency_cm-1": 582, "symmetry": "B2g", "relative_intensity": null, "raman_active": true, "kinetic_energy": "O 94%", "motion": "stretches Ti–O"}, {"frequency_cm-1": 623, "symmetry": "B3u (∥ a)", "relative_intensity": 4, "raman_active": false, "kinetic_energy": "O 57%, V 28%", "motion": "stretches V–O"}, {"frequency_cm-1": 636, "symmetry": "Au", "relative_intensity": null, "raman_active": false, "kinetic_energy": "O 84%", "motion": "stretches V–O and Ti–O"}, {"frequency_cm-1": 653, "symmetry": "B2u (∥ b)", "relative_intensity": 2, "raman_active": false, "kinetic_energy": "O 75%", "motion": "stretches V–O and Ti–O"}, {"frequency_cm-1": 704, "symmetry": "B1g", "relative_intensity": null, "raman_active": true, "kinetic_energy": "O 100%", "motion": "stretches V–O"}, {"frequency_cm-1": 730, "symmetry": "Ag", "relative_intensity": null, "raman_active": true, "kinetic_energy": "O 99%", "motion": "stretches V–O"}, {"frequency_cm-1": 751, "symmetry": "B1u (∥ c)", "relative_intensity": 11, "raman_active": false, "kinetic_energy": "O 99%", "motion": "stretches Ti–O"}, {"frequency_cm-1": 822, "symmetry": "B1g", "relative_intensity": null, "raman_active": true, "kinetic_energy": "O 89%", "motion": "stretches Ti–O"}]}, "ground_state": {"method": "r²SCAN+U", "program": "dft", "energy_above_hull_meV_per_atom": 50, "magnetic_order": "antiferromagnetic"}, "notes_on_the_results": {"notes": ["The second strongest line, at 264 cm⁻¹, is 98% as strong as the strongest, so a small error could make them change places.", "The Born charges, as means over directions and each element's atoms, are 5.99 for Ti, 5.32 for V and −2.88 for O. A line's dipole needn't follow from the mean Born charges, since their principal values run from 3.53 to 7.23 for V and from −4.96 to −0.95 for O.", "The remaining notes are on the crystal's structure and ground state.", "Another structure of this formula, one from Alexandria in space group P4_2/mnm, lies 29 meV per atom below the crystal."]}, "run_times": {"this_property": ["r²SCAN+U finite-difference Γ-point phonons with their ground state, 2 runs (18 atoms, spin-polarised): 16 min (120 k-points) and 47 min (450 k-points) on 16 vCPUs (AMD EPYC).", "r²SCAN+U single point with Berry-phase polarisation, 16 runs (18 atoms, 320 k-points, spin-polarised): 97 s to 3.9 min each on 16 vCPUs (AMD EPYC), summing to 49 min.", "HSE06 single point (18 atoms, 48 k-points, spin-polarised): 3.8 min on 16 vCPUs (AMD EPYC).", "HSE06 DFPT permittivity and Born charges with their ground state (18 atoms, 48 k-points, spin-polarised): 15 min on 32 vCPUs (AMD EPYC).", "Together these used 39 vCPU-hours."]}}